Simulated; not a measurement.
{"subject": "A step of wet etching: the Si–C bond of Si(CH₃)(OH)₂–CH₃, attacked in water by H₃O⁺ (hydrolysis), with 3 further water molecules", "context": "The cluster is a free molecule that stands for one site of a low-k organosilicate, with no lattice to hold it. The etchant is met in acid baths. Clusters and etchants are crossed systematically, so this needn't be a workable etch, and one step's rate isn't a film's etch rate.", "cluster_smiles": "C[Si:1](O)(O)[CH3:2]", "etchant_smiles": "[OH3+:3]", "numbered_atoms": "1 is the centre, 2 leaves it, and 3 or an atom like it attacks. Protons on N, O, S and halogens are free to move, so the names are of the starting forms.", "total_charge": 1, "method": {"search": "A learned potential (OrbMol-v2), with a correction for the solvent that we fitted to DFT, searched at random for the complexes, intermediates and saddles, with protons passing directly or by way of the other molecules. It kept only paths on which the named etchant breaks the named bond, though a water may bind the centre too, and which leave the cluster's other bonds whole. So an attack by another of the molecules, on another bond or on a capping group may be faster. Most of that search ran on a quicker network that we taught to copy the potential, which then refined the lowest. All structures are closed shells, so no path by way of radicals, or of the solid's own electrons and holes, was searched.", "structures_and_vibrations": "B3LYP-D4 in PySCF, in a C-PCM continuum of water with SMD's radii (but at least 2 Å for metals), then converged the lowest candidates, followed each saddle downhill to both its ends by relaxations in short steps, and gave the vibrations, by differences of its forces. Its basis is def2-SVP on H to F, and def2-TZVP on heavier atoms without the main groups' f functions, with diffuse functions on N, chalcogens and halogens. Every structure, vibration and energy here is from DFT or beyond. ", "energies": "Final energies are single points by PySCF, in the def2-TZVPD basis with density fitting, in SMD's continuum of water at 25 °C, with SMD18's radii for Br and I and at least 2 Å for each metal. Elements past Kr have def2's scalar-relativistic core potentials, and there is no other relativity, no spin–orbit coupling and no counterpoise correction. The second continuum is C-PCM, with 1.2 times the van der Waals radii (1.32 Å for H, and at least 2.4 Å for metals) and no surface tensions. The values in a vacuum are on the same structures. There most ions with two or more negative charges don't bind their last electrons, which only the basis holds in. CCSD(T) is a composite estimate of its basis limit in a vacuum, with ωB97M-V's solvation energy added: Hartree–Fock in quadruple zeta, MP2's correlation extrapolated from triple and quadruple zeta (both by PySCF), and Psi4's DLPNO-CCSD(T) less its local MP2 in triple zeta, with its normal cut-offs, but for a tight one on pairs and looser ones on triples. The bases are jun-cc-pV(n+d)Z for H, B to F and Al to Cl, cc-pwCVnZ for the d block, and aug-cc-pwCVnZ less its highest diffuse shell for the heavier p block, with core potentials from Cu on. The d block's outer cores and the heavier p block's d shells are correlated, and other cores are frozen. On 14 small reactions of ours, the local approximation was 0.014 eV (0.6% of their mean size) from canonical CCSD(T) on average, and at most 0.04 eV (3%), and bound every complex a little too weakly.", "charges_and_bond_orders": "Charges, Wiberg's bond orders (both in intrinsic atomic orbitals) and frontier levels are ωB97M-V's in SMD. Atoms are numbered by their lines in that point's own structure, and angles are in degrees.", "free_energies": "A free energy adds to each method's energy the zero-point and thermal terms of a rigid rotor and harmonic oscillator, with Grimme's free-rotor entropy for soft modes, at 1 mol/L. Each state is the lowest arrangement that was found for it, with no symmetry number or entropy of conformers, so values are for one bond. Changes of conformer and of hydrogen bonds, the moves of protons away from an intermediate's centre or within the reactants' and products' complexes, and a metal's uptake of water are all taken to be fast.", "barriers_and_rates": "The barrier is the largest rise in free energy along the path, from the separate reactants, their complex, or any intermediate that is reached before that rise's top. B3LYP-D4, with estimated thermal terms, judges which minima off the path are so reached. But where such a minimum seemed deep enough to raise the barrier, and its way in lay within about 30 kJ/mol of that top, ωB97M-V at 25 °C settles it for all methods. Every method's barrier is along the path that is lowest by ωB97M-V, which needn't be its own lowest. Rates are Eyring's, with no tunnelling or recrossing. The continuum is that of pure water at 25 °C at every temperature, which is a rough stand-in for a hot or concentrated bath, and its own entropy is counted in the energy. Bringing molecules together costs a gas's entropy here, so a barrier from the separate reactants probably grows too fast with temperature, by roughly 15 kJ/mol in 100 K, and these rates give no reliable activation energy."}, "known_errors": "These calculations missed their check against measurements, in every method. On 31 measured rates of molecules in water, ωB97M-V's barriers are 13 kJ/mol (17%) off on average, which is over a hundredfold in rate. It orders 49 of 53 clearly different pairs of molecules' rates rightly, but its differences are about as far off as the measured ones are large. Against 19 etch rates of Si, Ge and their compounds, each taken as one site's barrier, it's 27 kJ/mol (30%) off, and orders only 16 of 21 clear pairs rightly, so it doesn't predict selectivities. Its 22 activation energies are 30 kJ/mol (51%) too low on average. No molecule tested an oxidation, fluoride's attack on Si, or any bond of Si or Ge but Si–O, and nothing tested HfO₂, ZrO₂, a low-k film or any III–V compound but AlN. H₃O⁺ has to stay beside the bond, and one of its own few waters attacks, so its barrier is probably higher than in a bath. Water's own path also runs in such a bath, so a barrier above water's doesn't mean that this etchant slows the step. In our own tests, three new searches in place of the one, with an earlier and less thorough way of following them up, moved 102 barriers by 4 kJ/mol (6%) on average, 13 of them by over 10, and by at most 26. Converging and vibrating the structures again in a triple-zeta basis on every atom moved 21 smaller cases' barriers by 1.2 kJ/mol (1.4%) on average, and by at most 4. The forces leave out the grid's response. Adding it, on a finer grid, moved 34 structures' free energies by 0.3 kJ/mol on average (0.4% of a typical barrier), and by at most 3.", "separate_reactants": {"about": "The zero of every level is the cluster alone at 1 mol/L, and the etchant together with its waters at 1 mol/L, each in the continuum.", "cluster": {"centre": "Si2", "centre's_charge": 1.74, "centre's_neighbours": [{"atoms": "Si2–C3", "group": "CH₃, which leaves", "length_ang": 1.857, "bond_order": 0.8, "charge": -0.94}, {"atoms": "Si2–C1", "group": "CH₃", "length_ang": 1.849, "bond_order": 0.83, "charge": -0.93, "angle_from_the_leaving_atom": 115}, {"atoms": "Si2–O4", "group": "OH", "length_ang": 1.668, "bond_order": 0.74, "charge": -0.92, "hydrogen_bonds_accepted": 0, "angle_from_the_leaving_atom": 110}, {"atoms": "Si2–O5", "group": "OH", "length_ang": 1.668, "bond_order": 0.74, "charge": -0.92, "hydrogen_bonds_accepted": 0, "angle_from_the_leaving_atom": 110}], "highest_filled_eV": -10.526, "lowest_empty_eV": 0.818}, "etchant_with_its_waters": {"molecules": "H₃O⁺ + 3 H₂O", "highest_filled_eV": -12.24, "imaginary_modes_counted_as_real_per_cm": ["30i"]}}, "mechanism": "dissociative: the bond breaks before the new group binds", "lowest_path_found": [{"point": "the reactants' complex", "molecules": "SiC₂H₈O₂ + H₃O⁺ + 3 H₂O", "free_energy_at_25_C_kJ_per_mol": {"ωB97M-V": 29.6, "PBE0-D3(BJ)": 22.3, "r²SCAN-D4": 22.2, "LC-ωPBE-D3(BJ)": 31.0, "CCSD(T)": 31.7, "ωB97M-V in C-PCM": 25.2}, "energy_without_thermal_terms_by_ωB97M-V_kJ_per_mol": -37.8, "centre": "Si2", "centre's_charge": 1.74, "centre's_neighbours": [{"atoms": "Si2–C5", "group": "CH₃, which leaves", "length_ang": 1.852, "bond_order": 0.82, "charge": -0.93}, {"atoms": "Si2–C1", "group": "CH₃", "length_ang": 1.848, "bond_order": 0.82, "charge": -0.93, "angle_from_the_leaving_atom": 115}, {"atoms": "Si2–O3", "group": "OH", "length_ang": 1.657, "bond_order": 0.76, "charge": -0.89, "hydrogen_bonds_accepted": 1, "angle_from_the_leaving_atom": 112}, {"atoms": "Si2–O4", "group": "OH", "length_ang": 1.689, "bond_order": 0.67, "charge": -0.86, "hydrogen_bonds_accepted": 1, "angle_from_the_leaving_atom": 109}]}, {"point": "saddle 1", "what": "Between the two ends of its descents, Si2–C5 breaks and H18 moves from O6 to C5.", "unstable_mode_per_cm": "944i", "that_mode_mostly_changes": ["O6–H18", "C5–H18"], "free_energy_at_25_C_kJ_per_mol": {"ωB97M-V": 161.9, "PBE0-D3(BJ)": 153.0, "r²SCAN-D4": 144.8, "LC-ωPBE-D3(BJ)": 165.0, "CCSD(T)": 171.1, "ωB97M-V in C-PCM": 158.2}, "energy_without_thermal_terms_by_ωB97M-V_kJ_per_mol": 101.8, "centre": "Si2", "centre's_charge": 1.78, "centre's_neighbours": [{"atoms": "Si2–C5", "group": "CH₄, which leaves", "length_ang": 2.009, "bond_order": 0.46, "charge": -0.92}, {"atoms": "Si2–C1", "group": "CH₃", "length_ang": 1.836, "bond_order": 0.86, "charge": -0.91, "angle_from_the_leaving_atom": 102}, {"atoms": "Si2–O3", "group": "OH", "length_ang": 1.623, "bond_order": 0.83, "charge": -0.91, "hydrogen_bonds_accepted": 0, "angle_from_the_leaving_atom": 109}, {"atoms": "Si2–O4", "group": "OH", "length_ang": 1.623, "bond_order": 0.83, "charge": -0.91, "hydrogen_bonds_accepted": 0, "angle_from_the_leaving_atom": 109}], "other_changing_bonds": [{"atoms": "C5–H18", "length_ang": 1.29, "bond_order": 0.5}, {"atoms": "O6–H18", "length_ang": 1.418, "bond_order": 0.26}]}, {"point": "intermediate 1", "what": "an intermediate with the bond broken and nothing in its place", "molecules": "SiCH₅O₂⁺ + CH₄ + 4 H₂O", "free_energy_at_25_C_kJ_per_mol": {"ωB97M-V": 108.4, "PBE0-D3(BJ)": 106.6, "r²SCAN-D4": 97.7, "LC-ωPBE-D3(BJ)": 118.8, "CCSD(T)": 115.9, "ωB97M-V in C-PCM": 101.4}, "energy_without_thermal_terms_by_ωB97M-V_kJ_per_mol": 59.2, "centre": "Si2", "centre's_charge": 1.84, "centre's_neighbours": [{"atoms": "Si2–C5", "group": "CH₄, which leaves", "length_ang": 3.086, "bond_order": 0, "charge": -0.69}, {"atoms": "Si2–C1", "group": "CH₃", "length_ang": 1.816, "bond_order": 0.93, "charge": -0.92, "angle_from_the_leaving_atom": 93}, {"atoms": "Si2–O3", "group": "OH", "length_ang": 1.573, "bond_order": 1.02, "charge": -0.9, "hydrogen_bonds_accepted": 0, "angle_from_the_leaving_atom": 92}, {"atoms": "Si2–O4", "group": "OH", "length_ang": 1.572, "bond_order": 1.02, "charge": -0.9, "hydrogen_bonds_accepted": 0, "angle_from_the_leaving_atom": 90}]}, {"point": "held point 1", "what": "No lower saddle was found for this part, in which Si2–O9 forms. In its place this is the structure relaxed with Si2–O9 held apart, from which DFT falls to the bonded side when it's let go.", "force_left_on_that_bond_eV_per_ang": 0.07, "free_energy_at_25_C_kJ_per_mol": {"ωB97M-V": 114.9, "PBE0-D3(BJ)": 112.7, "r²SCAN-D4": 104.1, "LC-ωPBE-D3(BJ)": 124.7, "CCSD(T)": 120.4, "ωB97M-V in C-PCM": 106.2}, "energy_without_thermal_terms_by_ωB97M-V_kJ_per_mol": 72.9, "centre": "Si2", "centre's_charge": 1.86, "centre's_neighbours": [{"atoms": "Si2–C5", "group": "CH₄, which leaves", "length_ang": 5.012, "bond_order": 0, "charge": -0.67}, {"atoms": "Si2–C1", "group": "CH₃", "length_ang": 1.815, "bond_order": 0.93, "charge": -0.92, "angle_from_the_leaving_atom": 115}, {"atoms": "Si2–O3", "group": "OH", "length_ang": 1.571, "bond_order": 1.02, "charge": -0.89, "hydrogen_bonds_accepted": 0, "angle_from_the_leaving_atom": 116}, {"atoms": "Si2–O4", "group": "OH", "length_ang": 1.57, "bond_order": 1.02, "charge": -0.89, "hydrogen_bonds_accepted": 0, "angle_from_the_leaving_atom": 35}, {"atoms": "Si2–O9", "group": "OH₂", "length_ang": 3.768, "bond_order": 0, "charge": -0.76, "hydrogen_bonds_accepted": 1, "angle_from_the_leaving_atom": 46}], "other_imaginary_modes_counted_as_real_per_cm": ["40i", "2i"]}, {"point": "the products' complex", "molecules": "SiCH₆O₃ + CH₄ + H₃O⁺ + 2 H₂O", "energy_without_thermal_terms_by_ωB97M-V_kJ_per_mol": -117.8, "centre": "Si2", "centre's_charge": 1.85, "centre's_neighbours": [{"atoms": "Si2–C5", "group": "CH₄, which leaves", "length_ang": 4.321, "bond_order": 0, "charge": -0.67}, {"atoms": "Si2–C1", "group": "CH₃", "length_ang": 1.836, "bond_order": 0.82, "charge": -0.94}, {"atoms": "Si2–O3", "group": "OH", "length_ang": 1.633, "bond_order": 0.79, "charge": -0.92, "hydrogen_bonds_accepted": 0}, {"atoms": "Si2–O4", "group": "OH", "length_ang": 1.663, "bond_order": 0.71, "charge": -0.89, "hydrogen_bonds_accepted": 1}, {"atoms": "Si2–O7", "group": "OH", "length_ang": 1.668, "bond_order": 0.69, "charge": -0.87, "hydrogen_bonds_accepted": 1}]}], "barrier": {"range_over_the_methods_kJ_per_mol": 26.3, "that_range_as_percent_of_ωB97M-V's_barrier": 16, "by_ωB97M-V_it_runs": "from the separate reactants to saddle 1", "its_parts_by_ωB97M-V_kJ_per_mol": {"energy_in_a_vacuum": 46.0, "the_continuum": 55.8, "zero_point_energy": 2.9, "thermal_enthalpy": -4.8, "minus_T_times_entropy": 62.0}, "the_same_rise_by_the_structures'_B3LYP-D4_kJ_per_mol": 157.9}, "rates": [{"celsius": 25, "barrier_by_ωB97M-V_kJ_per_mol": 161.9, "log10_of_the_rate_per_second_with_1_mol_per_L_of_etchant": {"ωB97M-V": -15.6, "PBE0-D3(BJ)": -14.0, "r²SCAN-D4": -12.6, "LC-ωPBE-D3(BJ)": -16.1, "CCSD(T)": -17.2, "ωB97M-V in C-PCM": -14.9}, "log10_of_the_dilute_rate_constant_from_the_separate_reactants_by_ωB97M-V_L_per_mol_s": -15.6}, {"celsius": 80, "barrier_by_ωB97M-V_kJ_per_mol": 172.8, "log10_of_the_rate_per_second_with_1_mol_per_L_of_etchant": {"ωB97M-V": -12.7, "PBE0-D3(BJ)": -11.4, "r²SCAN-D4": -10.2, "LC-ωPBE-D3(BJ)": -13.2, "CCSD(T)": -14.1, "ωB97M-V in C-PCM": -12.2}}, {"celsius": 160, "barrier_by_ωB97M-V_kJ_per_mol": 188.6, "log10_of_the_rate_per_second_with_1_mol_per_L_of_etchant": {"ωB97M-V": -9.8, "PBE0-D3(BJ)": -8.7, "r²SCAN-D4": -7.7, "LC-ωPBE-D3(BJ)": -10.2, "CCSD(T)": -10.9, "ωB97M-V in C-PCM": -9.3}}], "another_path": {"mechanism": "direct: no adduct of the new group was found to lie on the path", "points": ["the reactants' complex", {"point": "saddle 2", "what": "Between the two ends of its descents, Si2–O6 forms, Si2–C5 breaks, H20 moves from O6 to O9, H22 moves from O7 to O8 and H23 moves from O8 to C5.", "unstable_mode_per_cm": "660i", "that_mode_mostly_changes": ["O8–H23", "C5–H23"], "free_energy_at_25_C_kJ_per_mol": {"ωB97M-V": 174.5, "PBE0-D3(BJ)": 168.1, "r²SCAN-D4": 160.3, "LC-ωPBE-D3(BJ)": 175.5, "CCSD(T)": 184.0, "ωB97M-V in C-PCM": 173.0}, "energy_without_thermal_terms_by_ωB97M-V_kJ_per_mol": 123.8, "centre": "Si2", "centre's_charge": 1.8, "centre's_neighbours": [{"atoms": "Si2–C5", "group": "CH₄, which leaves", "length_ang": 1.995, "bond_order": 0.47, "charge": -0.9}, {"atoms": "Si2–C1", "group": "CH₃", "length_ang": 1.833, "bond_order": 0.85, "charge": -0.93, "angle_from_the_leaving_atom": 112}, {"atoms": "Si2–O3", "group": "OH", "length_ang": 1.621, "bond_order": 0.82, "charge": -0.91, "hydrogen_bonds_accepted": 0, "angle_from_the_leaving_atom": 103}, {"atoms": "Si2–O4", "group": "OH", "length_ang": 1.636, "bond_order": 0.8, "charge": -0.89, "hydrogen_bonds_accepted": 0, "angle_from_the_leaving_atom": 102}], "other_changing_bonds": [{"atoms": "C5–H23", "length_ang": 1.26, "bond_order": 0.53}, {"atoms": "O8–H23", "length_ang": 1.461, "bond_order": 0.22}]}, "the products' complex"], "barrier_at_25_C_kJ_per_mol": {"ωB97M-V": 174.5, "PBE0-D3(BJ)": 168.1, "r²SCAN-D4": 160.3, "LC-ωPBE-D3(BJ)": 175.5, "CCSD(T)": 184.0, "ωB97M-V in C-PCM": 173.0}}, "net_reaction": {"about": "That bond's reaction with the neutral reagent, between separate molecules in the continuum with no explicit water, each at 1 mol/L but for water, which is pure. Against eight measured equilibria, ωB97M-V's net reactions are 28 kJ/mol (109%) too favourable for the four in which HF replaces a borate's OH, and 6 (47%) off on average for the rest.", "smiles": "C[Si](C)(O)O + O >> C + C[Si](O)(O)O", "free_energy_at_25_C_kJ_per_mol": {"ωB97M-V": -105.1, "PBE0-D3(BJ)": -99.2, "r²SCAN-D4": -109.5, "LC-ωPBE-D3(BJ)": -100.0, "CCSD(T)": -105.1, "ωB97M-V in C-PCM": -113.1}, "energy_without_thermal_terms_by_ωB97M-V_kJ_per_mol": -95.3}, "other_saddles_or_held_points": {"about": "These are the structures' own B3LYP-D4 energies, with no thermal terms, above the reactants' complex. None is on the paths above.", "list": [{"between": ["the reactants' complex", "an adduct"], "is_a_saddle": true, "energy_kJ_per_mol": 63.3, "changing_bonds_ang": ["Si–O 2.38", "O–H 1.08", "O–H 1.40"]}, {"between": ["an adduct", "a side reaction's product"], "is_a_saddle": true, "energy_kJ_per_mol": 69.3, "changing_bonds_ang": ["Si–O 2.54", "O–H 1.45", "O–H 1.05"]}, {"between": ["intermediate 1", "an intermediate with the bond broken and nothing in its place"], "is_a_saddle": true, "energy_kJ_per_mol": 124.8, "changing_bonds_ang": ["O–H 1.74", "O–H 1.04", "O–H 1.52"]}]}, "starts_in_the_search": 9580, "series": ["Si–CH₃, with OH or CH₃ on the centre, in which what changes is the number of CH₃ groups on the centre", "Si(CH₃)(OH)₂–CH₃ with each etchant"], "structures_ang": {"the separate cluster": ["C 1.542 0.029 0.908", "Si 0.007 0.351 -0.070", "C -1.054 -1.139 -0.388", "O 0.514 1.004 -1.518", "O -0.861 1.484 0.795", "H 1.293 -0.378 1.901", "H 2.119 0.958 1.053", "H 2.187 -0.698 0.390", "H -1.390 -1.589 0.561", "H -0.496 -1.903 -0.954", "H -1.950 -0.868 -0.972", "H -0.137 1.092 -2.231", "H -1.775 1.659 0.525"], "the reactants' complex": ["C -0.368 -0.053 -3.038", "Si -0.603 -0.533 -1.269", "O -0.706 0.862 -0.380", "O 0.797 -1.272 -0.681", "C -2.047 -1.652 -0.961", "O 2.408 0.033 0.880", "O 1.215 -0.153 3.118", "O 1.599 2.307 0.014", "O -1.304 0.572 2.274", "H -0.169 -0.944 -3.656", "H 0.483 0.639 -3.147", "H -1.271 0.441 -3.432", "H 0.720 1.936 -0.243", "H 1.040 -2.156 -0.997", "H -2.979 -1.194 -1.331", "H -2.163 -1.858 0.115", "H -1.908 -2.614 -1.482", "H 1.847 -0.556 0.273", "H 1.971 -0.035 1.818", "H -0.971 0.780 0.570", "H 0.291 0.137 2.916", "H 1.543 0.462 3.793", "H 2.213 0.986 0.545", "H 2.007 2.617 -0.810", "H -1.965 -0.123 2.428", "H -1.680 1.369 2.684"], "saddle 1": ["C -0.286 3.427 0.228", "Si 0.004 1.623 0.047", "O -1.052 0.993 -1.011", "O 0.047 0.920 1.510", "C 1.844 1.562 -0.758", "O 1.407 -1.094 -0.653", "O 0.361 -1.738 1.771", "O -1.858 -2.981 0.724", "O -1.098 -1.637 -1.552", "H 0.469 3.882 0.887", "H -1.281 3.589 0.673", "H -0.254 3.930 -0.750", "H -1.125 0.025 -1.220", "H 0.129 -0.059 1.656", "H 2.701 0.975 -1.149", "H 2.306 2.139 0.059", "H 1.573 2.191 -1.620", "H 1.513 0.320 -0.652", "H 0.611 -1.392 -1.160", "H 1.241 -1.435 0.261", "H -0.441 -2.256 1.518", "H 0.706 -2.132 2.587", "H -1.867 -3.952 0.697", "H -2.715 -2.731 1.105", "H -1.467 -1.982 -2.379", "H -1.466 -2.186 -0.819"], "intermediate 1": ["C 3.143 -0.857 1.304", "Si 1.415 -0.518 0.861", "O 0.572 -1.658 0.181", "O 0.786 0.857 1.291", "C 2.196 0.681 -1.873", "O -1.548 1.598 0.860", "O -1.864 0.961 -1.818", "O -1.813 -1.484 -0.509", "O -3.017 -0.550 1.810", "H 3.571 -1.608 0.624", "H 3.730 0.072 1.274", "H 3.167 -1.256 2.334", "H -0.449 -1.586 -0.113", "H -0.215 1.174 1.107", "H 1.098 0.703 -1.828", "H 2.515 1.011 -2.873", "H 2.567 -0.344 -1.720", "H -1.690 1.490 -0.110", "H -1.113 1.157 -2.401", "H -2.129 0.913 1.270", "H -2.652 1.240 -2.312", "H 2.623 1.364 -1.124", "H -2.313 -1.252 0.309", "H -1.872 -0.674 -1.069", "H -3.984 -0.494 1.879", "H -2.724 -0.940 2.649"], "held point 1": ["C 0.734 -0.302 3.716", "Si 1.068 0.091 1.976", "O 1.435 1.573 1.608", "O 1.013 -1.067 0.917", "C -1.851 -2.313 -1.314", "O 1.339 -0.920 -1.552", "O 1.851 2.556 -0.649", "O -0.128 1.295 -1.975", "O -1.978 1.077 -0.010", "H 1.699 -0.428 4.238", "H 0.190 0.530 4.189", "H 0.160 -1.236 3.795", "H -2.640 1.778 0.092", "H 1.158 -1.007 -0.129", "H -2.799 -2.870 -1.344", "H -1.920 -1.431 -1.967", "H -1.032 -2.960 -1.661", "H -1.646 -1.988 -0.284", "H 0.772 -0.154 -1.836", "H 0.953 -1.705 -1.972", "H 1.638 1.969 0.650", "H 1.156 2.159 -1.238", "H 2.703 2.270 -1.017", "H -0.880 1.251 -1.328", "H -0.504 1.575 -2.823", "H -2.491 0.256 -0.080"], "the products' complex": ["C 2.239 2.115 0.938", "Si 1.337 0.776 0.063", "O 2.352 -0.026 -0.933", "O 0.000 1.340 -0.750", "C -2.560 0.842 1.929", "O -0.552 -2.252 -0.333", "O 0.695 -0.379 1.081", "O 1.391 -2.407 -2.066", "O -1.987 -0.479 -1.406", "H 3.112 1.712 1.474", "H 1.579 2.612 1.666", "H 2.593 2.874 0.221", "H -0.084 -1.664 0.337", "H 0.156 -2.444 -1.034", "H -2.279 -0.218 1.846", "H -1.657 1.450 2.087", "H -3.055 1.161 1.001", "H -3.245 0.975 2.779", "H -1.236 -1.601 -0.788", "H 0.096 -0.083 1.786", "H 0.109 2.073 -1.375", "H 1.999 -3.163 -2.008", "H 1.124 -2.360 -2.999", "H 2.051 -0.845 -1.389", "H -1.377 0.274 -1.213", "H -2.801 -0.285 -0.913"], "saddle 2": ["C 1.020 -1.530 -0.216", "Si 0.752 0.001 -1.188", "O 0.064 1.273 -0.456", "O 2.171 0.363 -1.918", "C -0.438 -0.325 -2.757", "O 0.385 -0.073 2.956", "O -2.080 -0.161 1.781", "O -2.218 -0.810 -0.781", "O 1.221 2.294 1.747", "H 1.782 -1.338 0.556", "H 0.098 -1.866 0.276", "H 1.390 -2.334 -0.873", "H 0.492 1.679 0.343", "H 2.272 1.189 -2.417", "H -1.446 -0.559 -3.157", "H 0.193 -1.118 -3.187", "H -0.243 0.669 -3.190", "H 0.335 0.029 3.918", "H -1.196 -0.165 2.230", "H 0.746 0.780 2.626", "H -2.644 -0.738 2.317", "H -2.120 -0.579 0.192", "H -1.157 -0.510 -1.740", "H -2.371 -1.768 -0.812", "H 2.169 2.488 1.661", "H 0.823 3.110 2.090"]}, "run_times": ["search by a learned potential (OrbMol-v2) plus a model of solvation (26 atoms): 792 s on 32 vCPUs (AMD EPYC).", "convergence of saddles, with the descents to their ends, by B3LYP-D4 in C-PCM water, in PySCF, 8 runs (26 atoms): 76 to 1,132 s each on 8 vCPUs (AMD EPYC, Intel Xeon).", "relaxation of the lowest candidates by B3LYP-D4 in C-PCM water, in PySCF, 3 runs (26 atoms): 399 to 491 s each on 8 vCPUs (AMD EPYC, Intel Xeon).", "vibrations by B3LYP-D4 in C-PCM water, in PySCF, 6 runs (26 atoms): 396 to 512 s each on 16 vCPUs (AMD EPYC).", "def2-TZVPD single points in PySCF, in four functionals in SMD water, and in ωB97M-V also in C-PCM and a vacuum, 13 runs (3 to 26 atoms): 18 to 739 s each on 4 vCPUs (AMD EPYC, Intel Xeon).", "search by a learned potential (OrbMol-v2) plus a model of solvation, 3 runs (11 to 13 atoms): 84 to 310 s each on 16 vCPUs (AMD EPYC).", "relaxation of the lowest candidates by B3LYP-D4 in C-PCM water, in PySCF, 5 runs (3 to 13 atoms): 17 to 119 s each on 4 vCPUs (AMD EPYC).", "vibrations by B3LYP-D4 in C-PCM water, in PySCF, 5 runs (3 to 13 atoms): 7 to 189 s each on 4 vCPUs (AMD EPYC, Intel Xeon).", "search by a learned potential (OrbMol-v2) plus a model of solvation, 2 runs (3 to 5 atoms): 10 to 12 s each on 4 vCPUs (AMD EPYC)."]}